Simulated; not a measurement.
{"formula": "Pd8Au2Se", "space_group": "Imm2", "property": "Bader charges", "method": {"name": "r²SCAN, with Bader's analysis of the density", "program": "our DFT code", "known_error": "In our tests on over 100 crystals, our DFT code's and VASP's mean charges of an element differed by 0.01 e in the median, and by about 0.3 e at most, in perchlorates, where our DFT code's match a calculation with all the electrons."}, "notes": ["A Bader charge is not an oxidation state: in a salt it's usually smaller, and in an alloy it also counts how the atoms share the space.", "Our own script averages the atoms' charges, and gives any maximum of the density on a bond between two like atoms of a non-metal or metalloid to those atoms.", "Electrons between the atoms, as in an electride, count as an atom's unless the density has a maximum there.", "The values leave out spin–orbit coupling."], "structure": {"cell": {"a": 5.68, "b": 13.319, "c": 4.702}, "sites": [["Pd", "4c", 0.2584, 0, 0], ["Pd", "4d", 0, 0.1853, 0.0295], ["Pd", "8e", 0.2435, 0.3648, 0.0339], ["Au", "4d", 0, 0.3159, 0.5322], ["Se", "2a", 0, 0, 0.41]], "relaxed_in": "r²SCAN", "starting_structure": "a calculated one from the Alexandria database"}, "values": {"mean_charges_e": {"Pd": 0.04, "Au": -0.2, "Se": 0.08}, "mean_basin_volumes_Å3": {"Pd": 16.0, "Au": 17.9, "Se": 14.4}}, "ground_state": {"method": "r²SCAN", "program": "our DFT code", "energy_above_hull_meV_per_atom": 42, "magnetic_order": "none"}, "run_times": {"this_property": ["Our DFT code, r²SCAN single point with Bader charges (11 atoms, 480 k-points): 2.0 min on 4 vCPUs (Intel Xeon)."]}}